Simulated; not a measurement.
{"formula": "CsK2PbCl5", "space_group": "Immm", "property": "effective masses", "method": {"name": "r²SCAN+rVV10 without spin–orbit coupling or phonons, as the bare bands' conductivity masses, averaged over each edge's carriers at 300 K", "program": "The DFT code and BoltzTraP2 26.3.1", "known_error": "Without spin–orbit coupling, masses in compounds of Tl, Pb, Bi, Po or At can be far off, and in our tests on two lead chalcogenides were about four times the measured ones or more."}, "notes": ["A carrier's mass is the harmonic mean over directions.", "The distance to the next band is the least at one k-point, among the states within 0.1 eV of the edge.", "Spin–orbit coupling on its heavy atoms can change the masses markedly.", "Values are capped at 50 mₑ. A heavier mass is only rough, and the interpolation's noise can make it far too light.", "Coordinates of k are in the reciprocal axes of the conventional cell.", "The remaining notes are on the crystal's structure and ground state.", "Without spin–orbit coupling, the gap in r²SCAN+rVV10 of a halide of Tl or Pb is typically about 10% too narrow.", "With spin–orbit coupling a gap in r²SCAN+rVV10 is usually too narrow, so it needn't be nearer the real one than the gap without."], "values": {"electron_mass_mₑ": 0.36, "electron_masses_by_direction_mₑ": {"along a": 0.13, "along b": 3.1, "along c": "over 50"}, "electron_density_of_states_mass_mₑ": 2.2, "effective_density_of_conduction_states_at_300_K_per_cm3": 7.9e+19, "conduction_bottom_at": "zone-boundary point k = (0.5, 0, 0.5)", "distance_to_the_next_conduction_band_eV": 0.53, "hole_mass_mₑ": 0.66, "hole_masses_by_direction_mₑ": {"along a": 0.24, "along b": 2.5, "along c": "over 50"}, "hole_density_of_states_mass_mₑ": 2.5, "effective_density_of_valence_states_at_300_K_per_cm3": 1e+20, "valence_top_at": "zone-boundary point k = (0.5, 0.5, 0)", "distance_to_the_next_valence_band_eV": 1.25}, "structure": {"cell": {"a": 5.453, "b": 7.606, "c": 15.211}, "sites": [["Cs", "2a", 0, 0, 0], ["K", "4j", 0.5, 0, 0.2953], ["Pb", "2c", 0.5, 0.5, 0], ["Cl", "2d", 0.5, 0, 0.5], ["Cl", "8l", 0, 0.2514, 0.361]], "relaxed_in": "r²SCAN+rVV10", "starting_structure": "a calculated one from the Alexandria database"}, "ground_state": {"method": "r²SCAN+rVV10", "program": "dft", "energy_above_hull_meV_per_atom": 67, "magnetic_order": "none"}, "notes_on_the_results": {"notes": ["Electrons, whose edge lies at the zone-boundary point k = (0.5, 0, 0.5): 0.13 mₑ along a, 3.11 along b and 1100 along c, with a harmonic mean of 0.36. Their density-of-states mass, with all bands and valleys, is 2.15 mₑ. At the edge's own wavevector, the next band lies 0.64 eV higher. Among the states within 0.1 eV of the edge, that vertical distance falls to about 0.53 eV.", "Holes, whose edge lies at the zone-boundary point k = (0.5, 0.5, 0): 0.24 mₑ along a, 2.51 along b and 2100 along c, with a harmonic mean of 0.66. Their density-of-states mass, with all bands and valleys, is 2.55 mₑ. At the edge's own wavevector, the next band lies 1.67 eV lower. Among the states within 0.1 eV of the edge, that vertical distance falls to about 1.25 eV."]}, "run_times": {"this_property": ["r²SCAN+rVV10 single point with band energies, 2 runs (9 atoms, 36 k-points): 9 s (bands at 1 k-point) and 20 s (bands at 34 k-points) on 4 vCPUs (Intel Xeon).", "r²SCAN+rVV10 single point with band energies, 5 runs (9 atoms, 36 k-points): from 7 s (bands at 235 k-points) to 16 s (bands at 320 k-points) on 16 vCPUs (Intel Xeon), summing to 59 s.", "BoltzTraP2, band interpolation and Boltzmann transport (9 atoms, 2 bands, 603 irreducible k-points): 10 s on 4 vCPUs (AMD EPYC).", "Together these used 18 vCPU-minutes."]}}